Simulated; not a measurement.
{"formula": "BaAg4Sb2", "space_group": "P4_2/mnm", "property": "relaxed structure and formation energy", "method": {"name": "r²SCAN", "program": "dft", "known_error": "On compounds other than oxides and halides in our tests, it missed measured formation enthalpies by 0.06 eV per atom and volumes by 1.6% on average. Its competing phases and elements may have used any of our builds. Put on one zero, their energies agreed within 0.13 meV per atom in nine of ten, but about one magnetic run in fifty ended in another state."}, "notes": ["A learned potential took the relaxation's first steps, and DFT finished it. No distortion of lower symmetry was looked for, except any that an order of spins or orbitals brings, so the crystal may be unstable against one.", "The values with spin–orbit coupling rest on a further run, with no atom moved. All the others leave it out.", "The hull is built from a list of measured and predicted phases of these elements, in the same method. Most of those were relaxed by a learned potential and then loosely by DFT, which in a few left the potential's cell as it was.", "In our tests the cohesive energies of 22 transition metals missed by 0.4 eV per atom on average, and a compound carries its elements' errors in proportion.", "The states at the Fermi level are averaged over about 0.1 eV.", "The formation energy is relative to bcc Ba, fcc Ag and rhombohedral Sb."], "structure": {"cell": {"a": 8.629, "c": 4.571}, "sites": [["Ba", "2a", 0, 0, 0], ["Ag", "8i", 0.1508, 0.5861, 0], ["Sb", "4f", 0.2815, 0.2815, 0]], "relaxed_in": "r²SCAN", "before_relaxation": {"source": "a calculated one from the Alexandria database", "space_group": "P4_2/mnm", "cell": {"a": 8.719, "c": 4.56}, "sites": [["Ba", "2a", 0, 0, 0], ["Ag", "8i", 0.1506, 0.5858, 0], ["Sb", "4f", 0.2809, 0.2809, 0]]}}, "values": {"formation_energy_eV_per_atom": -0.371, "energy_above_hull_meV_per_atom": 46, "cohesive_energy_eV_per_atom": 3.03, "band_gap_eV": 0.0, "states_at_fermi_level_per_eV_per_atom": 0.22, "unenhanced_sommerfeld_coefficient_mJ_per_K2_per_mol_of_atoms": 0.52, "density_g_per_cm3": 7.93, "volume_Å3_per_atom": 24.31, "magnetic_order": "none", "formation_energy_with_spin_orbit_eV_per_atom": -0.37, "band_gap_with_spin_orbit_eV": 0.0, "states_at_fermi_level_with_spin_orbit_per_eV_per_atom": 0.23, "dimensions_of_bonding": 3, "is_polar": false, "nearest_neighbours_Å": {"Ag–Sb": 2.86, "Ba–Sb": 3.44}, "neighbours": {"Ba": "6 Sb (2 at 3.44 and 4 at 3.51 Å) and 12 Ag (4 at 3.80 and 8 at 3.85 Å)", "Ag": "3 Sb (1 at 2.86 and 2 at 2.90 Å), 6 Ag (1 at 3.00, 4 at 3.12 and 1 at 3.21 Å) and 3 Ba (1 at 3.80 and 2 at 3.85 Å)", "Sb": "6 Ag (2 at 2.86 and 4 at 2.90 Å) and 3 Ba (1 at 3.44 and 2 at 3.51 Å)"}, "lowest_mixture_of_other_formulas": [{"formula": "BaAg2Sb2", "space_group": "C2/m", "share_of_atoms": 0.714, "formation_energy_eV_per_atom": -0.583, "structure_is_from": "our own calculations"}, {"formula": "Ag", "share_of_atoms": 0.286}], "energy_above_that_mixture_meV_per_atom": 46}, "notes_on_the_results": {"notes": ["Another structure of this formula, one built by analogy with a form of SrAg₄Sb₂, in space group R-3m, lies 23 meV per atom below the crystal. That structure has a formation energy of −0.394 eV per atom and 24.9 Å³ per atom, and is listed with 7 atoms in its primitive cell. On its own mesh of k-points, that structure's gap is zero in r²SCAN.", "No lower state came from starting with parallel spins.", "Its electrons could fill whole bands, but these overlap the next by at least 0.71 eV."]}, "run_times": {"relaxation_and_ground_state": ["The learned potential PET-MAD, first guess at the structure, which DFT may not use (14 atoms): 8 s on 4 vCPUs (Intel Xeon).", "r²SCAN single point, 5 runs (14 atoms): from 14 s (90 k-points, light settings) to 35 s (252 k-points) on 4 vCPUs (Intel Xeon), summing to 1.9 min.", "r²SCAN relaxation, 2 runs (14 atoms): 16 s (108 k-points, 3 steps) and 21 s (252 k-points, 4 steps) on 16 vCPUs (Intel Xeon).", "r²SCAN single point with band energies (14 atoms, 160 k-points, bands at 93 k-points): 27 s on 16 vCPUs (Intel Xeon).", "r²SCAN single point with density of states (14 atoms, 64 k-points, 512-point k-mesh for the density of states): 14 s on 16 vCPUs (Intel Xeon).", "r²SCAN+SOC single point with density of states (14 atoms, 64 k-points, 512-point k-mesh for the density of states): 79 s on 16 vCPUs (Intel Xeon).", "Together these used 50 vCPU-minutes."]}}